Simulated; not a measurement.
{"material": "amorphous Al₂O₃ on Si", "family": "amorphous insulators on silicon, germanium and other cubic channels", "design": {"channel": "Si", "host": "Al", "guest": null, "share": 0.2, "nitrogen": 0}, "what": "one periodic stack of amorphous Al₂O₃ and Si(001), with two interfaces", "formula": "Al54O97Si88", "method": "A stack is periodic, with two abrupt interfaces on Si(001), and has no native oxide, interlayer, hydrogen or fixed charge. The insulator has just enough extra anions to take the electrons of the faces' cut bonds. The insulator was melted and quenched between the faces by the learned potential PET-MAD, with every mass set to 25 u, under restraints that keep the channel whole, its back bonds free of anions, the anions apart and the film unpolarised. Then r²SCAN relaxed it for up to about eight steps at one k-point, with the channel's inner planes held, and lined up the two sides by the potentials at their atoms. The insulator's edges are medians over 6 cells of the glass alone, which PET-MAD quenched and r²SCAN relaxed. They are from PBE0 with 1/ε∞ of exact exchange, in one snapshot of PET-MAD's zero-point and 300 K vibrations. The channel's edges are HSE06's at r²SCAN's lattice, with the valence edge raised as spin–orbit coupling raises r²SCAN's. The code is our DFT code, but for the channel's lattice and spin–orbit shift and the glass's ε∞, which are VASP's.", "check_against_measurements": {"summary": "This method failed its check, against internal photoemission from one group on 12 channels and photoemission from seven groups on silicon. Between channels, a change in the insulator's conduction edge over the channel's valence edge was 0.68 eV off (root mean square), where 0.5 was allowed and predicting no change gives 0.70. A change of insulator was 0.69 eV off for electrons, against 0.64, and 0.87 for holes, against 0.92. Without silica, both were about twice as far off as predicting no change. Against internal photoemission, the conduction edges of insulators other than silica lay 0.5 eV too low on silicon, on average, and 0.5 eV too high on germanium. Barriers for holes were 0.7 eV too high on average, and Al₂O₃'s and HfO₂'s on silicon 0.9 to 2.3 eV too high. Nine of the alloy channels weren't compared, SiGe among them. The channel's gap, which the barrier for electrons subtracts, is unchecked, as are the density, the permittivity and the bonds.", "properties": {}}, "caveats": ["The potential feels no long-range field, and it sets where the ions near the interface end up, and so the interface's dipole. Melting eight pairs again in r²SCAN moved their mean barriers by up to 0.7 eV, and the standard errors leave that out.", "A stack has a gap if r²SCAN gives it over 0.3 eV at its one k-point. The others are averaged in, and the mean is unsound if they are the majority.", "By our own rule, a cell is partly crystallised if its cations' strongest Bragg peak is over half a perfect crystal's. Glassy ones have 0.15 to 0.4 of it, and some lie between.", "The hybrid's gaps of these glasses can miss those of real films by about 2 eV either way. Silica's is 9.9 eV against a measured 8.9 (Afanas'ev and Stesmans, 2000)."], "why_null": "On silicon, melts by this potential put the conduction edges of Al₂O₃, AlN and ZrO₂ 0.9 to 1.7 eV below those from internal photoemission, so such melts' barriers are left null where the cations are mostly Al or mostly Zr.", "against_photoemission": "In this design's mean, the insulator's conduction edge over the channel's valence edge is 1.12 eV below the median of 4 series of measurements (whose values span 0.6 eV), and the barrier for holes is 1.76 eV above the median of 6 series of measurements (whose values span 1.0 eV).", "this_stack": {"electron_barrier_ev": null, "hole_barrier_ev": null, "r2scan_gap_at_one_k_point_ev": 0.807}, "mean_of_all_stacks": {"electron_barrier_ev": null, "hole_barrier_ev": null, "percent_with_a_gap": 90.0}, "partly_crystallised": false, "strongest_bragg_peak_of_the_cations": 0.141, "mean_atom_of_the_channel_faces": {"bonds_to_insulator_anions": 1.938, "bonds_to_insulator_cations": 0.0, "bonds_along_the_face": 0.0, "share_with_under_four_bonds": 0.062}, "largest_force_left_ev_angstrom": 0.051, "quench_ps": 13.8, "structure_from_learned_potential": {"lattice_angstrom": [[10.88, 0.0, 0.0], [0.0, 10.88, 0.0], [0.0, 0.0, 30.815]], "sites_fractional": [["Si", 0.9766, 0.9803, 0.4417], ["Si", 0.2635, 0.2715, 0.4215], ["Si", 0.0159, 0.5391, 0.4461], ["Si", 0.232, 0.7369, 0.4465], ["Si", 0.5195, 0.028, 0.4436], ["Si", 0.7271, 0.2332, 0.4431], ["Si", 0.461, 0.467, 0.4485], ["Si", 0.7613, 0.781, 0.4454], ["Si", 0.1042, 0.3869, 0.3971], ["Si", 0.3784, 0.1159, 0.3934], ["Si", 0.1226, 0.8722, 0.3992], ["Si", 0.3726, 0.624, 0.4029], ["Si", 0.6181, 0.3781, 0.4014], ["Si", 0.8699, 0.1253, 0.3989], ["Si", 0.621, 0.8806, 0.3989], ["Si", 0.8694, 0.6341, 0.4002], ["Si", 0.9942, 0.248, 0.3537], ["Si", 0.2452, 0.994, 0.3529], ["Si", 0.9984, 0.7497, 0.3536], ["Si", 0.2508, 0.5022, 0.3545], ["Si", 0.5022, 0.2538, 0.3528], ["Si", 0.7483, 1.0, 0.3533], ["Si", 0.4979, 0.7479, 0.356], ["Si", 0.748, 0.5008, 0.3561], ["Si", 0.125, 0.125, 0.3089], ["Si", 0.375, 0.375, 0.3089], ["Si", 0.125, 0.625, 0.3089], ["Si", 0.375, 0.875, 0.3089], ["Si", 0.625, 0.125, 0.3089], ["Si", 0.875, 0.375, 0.3089], ["Si", 0.625, 0.625, 0.3089], ["Si", 0.875, 0.875, 0.3089], ["Si", 0.0, 0.0, 0.2648], ["Si", 0.25, 0.25, 0.2648], ["Si", 0.0, 0.5, 0.2648], ["Si", 0.25, 0.75, 0.2648], ["Si", 0.5, 0.0, 0.2648], ["Si", 0.75, 0.25, 0.2648], ["Si", 0.5, 0.5, 0.2648], ["Si", 0.75, 0.75, 0.2648], ["Si", 0.125, 0.375, 0.2207], ["Si", 0.375, 0.125, 0.2207], ["Si", 0.125, 0.875, 0.2207], ["Si", 0.375, 0.625, 0.2207], ["Si", 0.625, 0.375, 0.2207], ["Si", 0.875, 0.125, 0.2207], ["Si", 0.625, 0.875, 0.2207], ["Si", 0.875, 0.625, 0.2207], ["Si", 0.0, 0.25, 0.1765], ["Si", 0.25, 0.0, 0.1765], ["Si", 0.0, 0.75, 0.1765], ["Si", 0.25, 0.5, 0.1765], ["Si", 0.5, 0.25, 0.1765], ["Si", 0.75, 0.0, 0.1765], ["Si", 0.5, 0.75, 0.1765], ["Si", 0.75, 0.5, 0.1765], ["Si", 0.125, 0.125, 0.1324], ["Si", 0.375, 0.375, 0.1324], ["Si", 0.125, 0.625, 0.1324], ["Si", 0.375, 0.875, 0.1324], ["Si", 0.625, 0.125, 0.1324], ["Si", 0.875, 0.375, 0.1324], ["Si", 0.625, 0.625, 0.1324], ["Si", 0.875, 0.875, 0.1324], ["Si", 0.0006, 0.0004, 0.0896], ["Si", 0.2515, 0.251, 0.0874], ["Si", 0.0003, 0.4986, 0.0887], ["Si", 0.2543, 0.7466, 0.0892], ["Si", 0.5045, 0.9998, 0.0883], ["Si", 0.7521, 0.2499, 0.0887], ["Si", 0.4998, 0.5018, 0.0861], ["Si", 0.7481, 0.7492, 0.0865], ["Si", 0.1243, 0.3744, 0.0432], ["Si", 0.3886, 0.1347, 0.0451], ["Si", 0.1331, 0.8808, 0.0487], ["Si", 0.3755, 0.6276, 0.0406], ["Si", 0.6292, 0.3744, 0.044], ["Si", 0.8789, 0.1232, 0.045], ["Si", 0.6248, 0.8757, 0.0413], ["Si", 0.8784, 0.6237, 0.0439], ["Si", 0.9868, 0.2586, 0.9997], ["Si", 0.2715, 0.9973, 0.0066], ["Si", 0.0246, 0.7427, 0.0062], ["Si", 0.2219, 0.5236, 0.0001], ["Si", 0.5326, 0.2332, 0.997], ["Si", 0.7385, 0.0219, 0.0004], ["Si", 0.4684, 0.7842, 0.9971], ["Si", 0.7745, 0.4747, 0.0013], ["O", 0.9815, 0.8113, 0.9624], ["O", 0.2185, 0.5165, 0.8655], ["Al", 0.1343, 0.5008, 0.6399], ["O", 0.806, 0.9904, 0.9554], ["Al", 0.3761, 0.4778, 0.8513], ["O", 0.4171, 0.8602, 0.7867], ["O", 0.6194, 0.9189, 0.6489], ["Al", 0.1379, 0.6157, 0.7324], ["O", 0.0627, 0.7617, 0.7308], ["O", 0.8706, 0.3655, 0.7106], ["O", 0.9643, 0.5143, 0.9233], ["O", 0.0096, 0.125, 0.8362], ["Al", 0.8503, 0.4935, 0.6799], ["O", 0.7462, 0.3221, 0.898], ["O", 0.8573, 0.9838, 0.6187], ["O", 0.4333, 0.4951, 0.6603], ["O", 0.8852, 0.4304, 0.7949], ["O", 0.8661, 0.4049, 0.5686], ["Al", 0.4246, 0.7413, 0.5892], ["O", 0.7285, 0.523, 0.9548], ["Al", 0.1288, 0.5521, 0.9157], ["Al", 0.9002, 0.1138, 0.7931], ["O", 0.3534, 0.2142, 0.5843], ["O", 0.5667, 0.6972, 0.8567], ["O", 0.4523, 0.9896, 0.4867], ["O", 0.6361, 0.9286, 0.8919], ["Al", 0.382, 0.6902, 0.7845], ["Al", 0.5799, 0.3266, 0.901], ["O", 0.366, 0.4028, 0.7359], ["Al", 0.2367, 0.4119, 0.7717], ["O", 0.0117, 0.6532, 0.8158], ["Al", 0.7634, 0.9765, 0.6676], ["O", 0.6183, 0.8225, 0.7342], ["O", 0.9214, 0.886, 0.8775], ["O", 0.9944, 0.7686, 0.6349], ["O", 0.7789, 0.1982, 0.8172], ["O", 0.5269, 0.1977, 0.8603], ["Al", 0.0848, 0.2649, 0.8449], ["O", 0.4727, 0.0378, 0.7248], ["Al", 0.6196, 0.5609, 0.8341], ["Al", 0.5958, 0.7645, 0.9041], ["O", 0.0343, 0.0341, 0.4856], ["O", 0.1005, 0.5794, 0.5878], ["O", 0.0231, 0.8558, 0.5601], ["Al", 0.5617, 0.4885, 0.5458], ["O", 0.2713, 0.1985, 0.7061], ["Al", 0.5185, 0.4176, 0.7641], ["O", 0.6392, 0.3882, 0.8146], ["O", 0.1165, 0.9791, 0.8968], ["Al", 0.1167, 0.7454, 0.5909], ["O", 0.1232, 0.6371, 0.9895], ["O", 0.8335, 0.2327, 0.6307], ["O", 0.7832, 0.5398, 0.8603], ["Al", 0.3596, 0.6327, 0.678], ["Al", 0.6063, 0.95, 0.5891], ["O", 0.2699, 0.7522, 0.5797], ["Al", 0.3466, 0.3379, 0.6798], ["O", 0.8513, 0.6678, 0.5747], ["O", 0.7218, 0.8456, 0.5707], ["Al", 0.5437, 0.025, 0.8605], ["Al", 0.7915, 0.8994, 0.9105], ["Al", 0.1421, 0.123, 0.9225], ["O", 0.5109, 0.4611, 0.8813], ["O", 0.5129, 0.7407, 0.9504], ["O", 0.1279, 0.6318, 0.4595], ["Al", 0.1579, 0.0981, 0.6814], ["O", 0.9696, 0.4966, 0.6433], ["O", 0.9414, 0.9571, 0.7884], ["O", 0.7573, 0.7421, 0.9179], ["O", 0.6322, 0.123, 0.9895], ["O", 0.4745, 0.4834, 0.4997], ["O", 0.7801, 0.2937, 0.4869], ["Al", 0.9462, 0.1206, 0.6156], ["O", 0.8529, 0.6332, 0.7093], ["Al", 0.6939, 0.6619, 0.7335], ["Al", 0.9037, 0.3482, 0.9222], ["O", 0.8546, 0.89, 0.7008], ["Al", 0.0795, 0.9946, 0.5369], ["Al", 0.5657, 0.1652, 0.7047], ["Al", 0.1613, 0.6557, 0.8374], ["Al", 0.5418, 0.9359, 0.7643], ["Al", 0.5508, 0.8005, 0.6802], ["O", 0.5965, 0.0378, 0.8053], ["O", 0.7069, 0.5275, 0.5257], ["O", 0.5607, 0.2536, 0.7539], ["Al", 0.9417, 0.7646, 0.6894], ["O", 0.2103, 0.2121, 0.879], ["O", 0.3034, 0.7374, 0.836], ["O", 0.2336, 0.5898, 0.7796], ["O", 0.0601, 0.1179, 0.5756], ["O", 0.3161, 0.0969, 0.7977], ["O", 0.6157, 0.5028, 0.7286], ["O", 0.7217, 0.4547, 0.6463], ["Al", 0.3118, 0.9049, 0.828], ["O", 0.4265, 0.752, 0.6466], ["O", 0.5929, 0.3572, 0.5812], ["O", 0.3462, 0.3431, 0.82], ["O", 0.1749, 0.9983, 0.7289], ["O", 0.727, 0.638, 0.7894], ["O", 0.2309, 0.4745, 0.9507], ["O", 0.5063, 0.2851, 0.949], ["Al", 0.5015, 0.224, 0.6016], ["Al", 0.7484, 0.3464, 0.6038], ["O", 0.1982, 0.6147, 0.6771], ["Al", 0.8704, 0.2114, 0.6934], ["O", 0.4923, 0.2516, 0.6629], ["O", 0.2087, 0.0832, 0.9704], ["O", 0.2182, 0.3724, 0.6483], ["Al", 0.0479, 0.8389, 0.9132], ["O", 0.1168, 0.7054, 0.8947], ["O", 0.1515, 0.9001, 0.8126], ["Al", 0.9418, 0.5406, 0.5878], ["Al", 0.7046, 0.6923, 0.5445], ["Al", 0.8171, 0.5922, 0.9142], ["O", 0.7001, 0.7412, 0.4899], ["O", 0.3544, 0.3581, 0.4485], ["O", 0.7254, 0.1182, 0.6967], ["Al", 0.2374, 0.1092, 0.5883], ["O", 0.5453, 0.6383, 0.5704], ["O", 0.6036, 0.107, 0.5916], ["O", 0.6242, 0.1296, 0.4563], ["O", 0.9442, 0.1938, 0.7479], ["O", 0.8732, 0.8782, 0.4558], ["O", 0.3856, 0.0041, 0.8666], ["O", 0.2209, 0.0341, 0.6367], ["O", 0.2895, 0.7987, 0.4889], ["O", 0.005, 0.138, 0.6696], ["O", 0.2406, 0.0033, 0.5433], ["O", 0.3627, 0.8897, 0.9877], ["O", 0.4047, 0.6908, 0.7274], ["Al", 0.5892, 0.5156, 0.6715], ["Al", 0.3592, 0.9102, 0.5224], ["O", 0.4651, 0.5487, 0.8028], ["O", 0.6397, 0.6683, 0.6756], ["O", 0.0176, 0.2275, 0.946], ["Al", 0.3465, 0.185, 0.8438], ["Al", 0.8254, 0.4258, 0.5126], ["Al", 0.8046, 0.357, 0.8401], ["Al", 0.3167, 0.0817, 0.7425], ["Al", 0.0274, 0.967, 0.8429], ["Al", 0.6204, 0.2129, 0.8061], ["O", 0.9559, 0.4893, 0.4902], ["O", 0.9588, 0.3365, 0.8686], ["O", 0.1158, 0.3228, 0.7941], ["O", 0.8723, 0.3574, 0.9831], ["Al", 0.8701, 0.5863, 0.8104], ["O", 0.4709, 0.8825, 0.5658], ["Al", 0.0753, 0.9038, 0.7602], ["Al", 0.8808, 0.8316, 0.5914], ["Al", 0.9815, 0.3584, 0.7561], ["O", 0.0949, 0.4608, 0.7335]]}, "structure_after_r2scan": {"lattice_angstrom": [[10.88, 0.0, 0.0], [0.0, 10.88, 0.0], [0.0, 0.0, 30.815]], "sites_fractional": [["Si", 0.9769, 0.9799, 0.4401], ["Si", 0.267, 0.2763, 0.4202], ["Si", 0.0166, 0.5406, 0.4446], ["Si", 0.233, 0.7367, 0.4451], ["Si", 0.5213, 0.0289, 0.4408], ["Si", 0.7275, 0.2337, 0.4404], ["Si", 0.463, 0.47, 0.4465], ["Si", 0.7618, 0.7819, 0.443], ["Si", 0.1044, 0.3878, 0.397], ["Si", 0.377, 0.1172, 0.3928], ["Si", 0.1237, 0.873, 0.3988], ["Si", 0.3731, 0.6252, 0.402], ["Si", 0.619, 0.3802, 0.4004], ["Si", 0.8718, 0.1262, 0.3981], ["Si", 0.6214, 0.8809, 0.3975], ["Si", 0.87, 0.6348, 0.3995], ["Si", 0.9955, 0.2487, 0.3531], ["Si", 0.2453, 0.9941, 0.3523], ["Si", 0.9995, 0.7503, 0.3532], ["Si", 0.2515, 0.5024, 0.3541], ["Si", 0.5025, 0.2549, 0.3523], ["Si", 0.7495, 0.0006, 0.3527], ["Si", 0.4984, 0.7483, 0.355], ["Si", 0.7494, 0.5015, 0.3552], ["Si", 0.125, 0.125, 0.3089], ["Si", 0.375, 0.375, 0.3089], ["Si", 0.125, 0.625, 0.3089], ["Si", 0.375, 0.875, 0.3089], ["Si", 0.625, 0.125, 0.3089], ["Si", 0.875, 0.375, 0.3089], ["Si", 0.625, 0.625, 0.3089], ["Si", 0.875, 0.875, 0.3089], ["Si", 0.0, 0.0, 0.2648], ["Si", 0.25, 0.25, 0.2648], ["Si", 0.0, 0.5, 0.2648], ["Si", 0.25, 0.75, 0.2648], ["Si", 0.5, 0.0, 0.2648], ["Si", 0.75, 0.25, 0.2648], ["Si", 0.5, 0.5, 0.2648], ["Si", 0.75, 0.75, 0.2648], ["Si", 0.125, 0.375, 0.2207], ["Si", 0.375, 0.125, 0.2207], ["Si", 0.125, 0.875, 0.2207], ["Si", 0.375, 0.625, 0.2207], ["Si", 0.625, 0.375, 0.2207], ["Si", 0.875, 0.125, 0.2207], ["Si", 0.625, 0.875, 0.2207], ["Si", 0.875, 0.625, 0.2207], ["Si", 0.0, 0.25, 0.1765], ["Si", 0.25, 0.0, 0.1765], ["Si", 0.0, 0.75, 0.1765], ["Si", 0.25, 0.5, 0.1765], ["Si", 0.5, 0.25, 0.1765], ["Si", 0.75, 0.0, 0.1765], ["Si", 0.5, 0.75, 0.1765], ["Si", 0.75, 0.5, 0.1765], ["Si", 0.125, 0.125, 0.1324], ["Si", 0.375, 0.375, 0.1324], ["Si", 0.125, 0.625, 0.1324], ["Si", 0.375, 0.875, 0.1324], ["Si", 0.625, 0.125, 0.1324], ["Si", 0.875, 0.375, 0.1324], ["Si", 0.625, 0.625, 0.1324], ["Si", 0.875, 0.875, 0.1324], ["Si", 0.0024, 0.9979, 0.0893], ["Si", 0.2527, 0.249, 0.0874], ["Si", 0.9999, 0.4973, 0.0884], ["Si", 0.255, 0.7454, 0.0889], ["Si", 0.5049, 0.9991, 0.0881], ["Si", 0.7534, 0.2482, 0.0882], ["Si", 0.501, 0.5001, 0.0861], ["Si", 0.749, 0.7471, 0.0863], ["Si", 0.123, 0.3702, 0.0433], ["Si", 0.387, 0.1315, 0.0442], ["Si", 0.1321, 0.8765, 0.0476], ["Si", 0.3761, 0.6249, 0.0403], ["Si", 0.6279, 0.3709, 0.0431], ["Si", 0.8787, 0.1178, 0.0443], ["Si", 0.6243, 0.8721, 0.0412], ["Si", 0.8768, 0.6201, 0.0425], ["Si", 0.9857, 0.254, 0.999], ["Si", 0.2721, 0.9913, 0.0058], ["Si", 0.0242, 0.7374, 0.0049], ["Si", 0.2213, 0.5189, 0.0011], ["Si", 0.5326, 0.2279, 0.9962], ["Si", 0.7371, 0.0166, 0.9998], ["Si", 0.4694, 0.7805, 0.9967], ["Si", 0.7739, 0.4687, 0.9998], ["O", 0.981, 0.8067, 0.9611], ["O", 0.2203, 0.5068, 0.8686], ["Al", 0.1337, 0.493, 0.6351], ["O", 0.8015, 0.9817, 0.9544], ["Al", 0.3734, 0.4653, 0.8512], ["O", 0.4167, 0.8462, 0.7843], ["O", 0.6319, 0.9195, 0.6441], ["Al", 0.1665, 0.615, 0.73], ["O", 0.0686, 0.7531, 0.729], ["O", 0.8794, 0.3643, 0.7076], ["O", 0.9637, 0.5051, 0.9223], ["O", 0.0079, 0.1177, 0.834], ["Al", 0.8532, 0.4899, 0.6766], ["O", 0.7472, 0.3133, 0.8956], ["O", 0.8657, 0.9822, 0.6151], ["O", 0.431, 0.4988, 0.6593], ["O", 0.8882, 0.4269, 0.7927], ["O", 0.8641, 0.4016, 0.5656], ["Al", 0.4296, 0.7419, 0.5894], ["O", 0.7274, 0.5146, 0.953], ["Al", 0.1299, 0.5454, 0.9183], ["Al", 0.9018, 0.1087, 0.7901], ["O", 0.3565, 0.211, 0.581], ["O", 0.5636, 0.687, 0.8559], ["O", 0.4597, 0.9865, 0.4848], ["O", 0.6376, 0.9194, 0.8893], ["Al", 0.3693, 0.6786, 0.7865], ["Al", 0.582, 0.3174, 0.9], ["O", 0.3667, 0.3942, 0.7351], ["Al", 0.2371, 0.4034, 0.7716], ["O", 0.0063, 0.6526, 0.8188], ["Al", 0.7745, 0.9769, 0.664], ["O", 0.6095, 0.8088, 0.7306], ["O", 0.9211, 0.8798, 0.8758], ["O", 0.995, 0.7627, 0.6325], ["O", 0.78, 0.1936, 0.8138], ["O", 0.5316, 0.1892, 0.858], ["Al", 0.0845, 0.2564, 0.8432], ["O", 0.4751, 0.0316, 0.7219], ["Al", 0.6169, 0.5513, 0.8332], ["Al", 0.5962, 0.7562, 0.9029], ["O", 0.0363, 0.0315, 0.4843], ["O", 0.0998, 0.5728, 0.5829], ["O", 0.0303, 0.85, 0.5582], ["Al", 0.563, 0.4907, 0.544], ["O", 0.2735, 0.192, 0.7032], ["Al", 0.5188, 0.4113, 0.7628], ["O", 0.6384, 0.3829, 0.8112], ["O", 0.1165, 0.9715, 0.8946], ["Al", 0.1193, 0.7371, 0.5905], ["O", 0.1224, 0.6313, 0.9871], ["O", 0.8388, 0.2301, 0.6278], ["O", 0.7813, 0.5298, 0.8585], ["Al", 0.3509, 0.6354, 0.674], ["Al", 0.6129, 0.9522, 0.5848], ["O", 0.2745, 0.7411, 0.5833], ["Al", 0.3448, 0.3341, 0.6787], ["O", 0.8525, 0.6661, 0.5717], ["O", 0.7277, 0.8473, 0.5668], ["Al", 0.5468, 0.0171, 0.8581], ["Al", 0.792, 0.8905, 0.9094], ["Al", 0.1418, 0.1142, 0.9212], ["O", 0.5128, 0.4503, 0.8788], ["O", 0.5161, 0.7367, 0.95], ["O", 0.1277, 0.6336, 0.4585], ["Al", 0.1608, 0.0914, 0.6787], ["O", 0.9687, 0.4904, 0.6386], ["O", 0.941, 0.9516, 0.7849], ["O", 0.7583, 0.7327, 0.9154], ["O", 0.6325, 0.1185, 0.9882], ["O", 0.4761, 0.4912, 0.4977], ["O", 0.78, 0.2924, 0.4847], ["Al", 0.9526, 0.12, 0.6126], ["O", 0.854, 0.6271, 0.707], ["Al", 0.6961, 0.6531, 0.7314], ["Al", 0.904, 0.3399, 0.9204], ["O", 0.8562, 0.8815, 0.6971], ["Al", 0.0852, 0.9893, 0.5348], ["Al", 0.5686, 0.1606, 0.7023], ["Al", 0.1575, 0.6417, 0.8387], ["Al", 0.539, 0.9261, 0.7618], ["Al", 0.5714, 0.7993, 0.6739], ["O", 0.597, 0.0284, 0.8023], ["O", 0.7074, 0.5281, 0.5232], ["O", 0.5633, 0.2477, 0.7513], ["Al", 0.9475, 0.7557, 0.6881], ["O", 0.2093, 0.2009, 0.8769], ["O", 0.2943, 0.7353, 0.8354], ["O", 0.2258, 0.5687, 0.787], ["O", 0.0665, 0.116, 0.5727], ["O", 0.3188, 0.0868, 0.7948], ["O", 0.6089, 0.5022, 0.7263], ["O", 0.7209, 0.4453, 0.6454], ["Al", 0.3104, 0.9004, 0.8252], ["O", 0.4342, 0.7548, 0.6482], ["O", 0.5932, 0.3577, 0.579], ["O", 0.3458, 0.3315, 0.8194], ["O", 0.1768, 0.9914, 0.7256], ["O", 0.7263, 0.6315, 0.7875], ["O", 0.2326, 0.4649, 0.9523], ["O", 0.5063, 0.2775, 0.9477], ["Al", 0.5028, 0.2239, 0.5993], ["Al", 0.7494, 0.3416, 0.6015], ["O", 0.1916, 0.6124, 0.6687], ["Al", 0.8761, 0.2099, 0.6913], ["O", 0.4941, 0.2502, 0.6608], ["O", 0.2101, 0.0741, 0.9685], ["O", 0.2204, 0.3661, 0.6446], ["Al", 0.0479, 0.8317, 0.9117], ["O", 0.1168, 0.6961, 0.8955], ["O", 0.1516, 0.901, 0.8094], ["Al", 0.9416, 0.5369, 0.5835], ["Al", 0.7074, 0.6926, 0.5415], ["Al", 0.8176, 0.5829, 0.9126], ["O", 0.6982, 0.7418, 0.4873], ["O", 0.3586, 0.3588, 0.448], ["O", 0.7297, 0.116, 0.6935], ["Al", 0.2411, 0.1061, 0.5856], ["O", 0.5495, 0.6399, 0.5697], ["O", 0.6077, 0.109, 0.5885], ["O", 0.6251, 0.1304, 0.4537], ["O", 0.9467, 0.1914, 0.7455], ["O", 0.8725, 0.8793, 0.4544], ["O", 0.3874, 0.9994, 0.8636], ["O", 0.2251, 0.0299, 0.6337], ["O", 0.2924, 0.796, 0.4881], ["O", 0.0083, 0.133, 0.667], ["O", 0.246, 0.9993, 0.541], ["O", 0.3643, 0.8855, 0.9862], ["O", 0.3324, 0.6732, 0.729], ["Al", 0.5882, 0.5108, 0.6689], ["Al", 0.3653, 0.9089, 0.5197], ["O", 0.4628, 0.5415, 0.8011], ["O", 0.6472, 0.6609, 0.6714], ["O", 0.0178, 0.2206, 0.9452], ["Al", 0.3465, 0.1723, 0.8421], ["Al", 0.8243, 0.4249, 0.5098], ["Al", 0.8068, 0.3514, 0.8378], ["Al", 0.318, 0.0753, 0.7395], ["Al", 0.0259, 0.9596, 0.8405], ["Al", 0.6213, 0.2065, 0.8037], ["O", 0.9552, 0.4906, 0.4886], ["O", 0.9592, 0.329, 0.8666], ["O", 0.1153, 0.3132, 0.7921], ["O", 0.8712, 0.351, 0.9817], ["Al", 0.8693, 0.5821, 0.8094], ["O", 0.4739, 0.8817, 0.5645], ["Al", 0.0767, 0.8971, 0.7575], ["Al", 0.8862, 0.8285, 0.5886], ["Al", 0.9878, 0.3585, 0.7536], ["O", 0.1072, 0.4592, 0.7312]]}, "definitions": "The barrier for holes is the channel's valence edge less the insulator's, and that for electrons is the insulator's conduction edge less the channel's. By our own rule, the glass's valence edge passes over one filled level for every 20 anions, which in oxides usually puts it 0.2 to 0.7 eV under the highest, and with nitrogen can put it further. Its conduction edge passes over up to as many empty levels that are spread over fewer than ten atoms.", "run_times": ["r²SCAN and HSE06 on the channel's crystal in our DFT code (8 atoms): 26 s on 16 vCPUs (Intel Xeon).", "melt, quench and vibrations of the glass with PET-MAD, 6 runs (125 atoms): 1,840 to 2,189 s each on 4 vCPUs (Intel Xeon).", "r²SCAN relaxation of the glass in our DFT code, 6 runs (125 atoms): 111 to 282 s each on 16 vCPUs (AMD EPYC, Intel Xeon).", "levels of the glass in our DFT code, once with HSE06 and twice with dielectric-dependent PBE0, 6 runs (125 atoms): 141 to 354 s each on 16 vCPUs (AMD EPYC, Intel Xeon).", "melt and quench of the insulator on the channel with PET-MAD, 10 runs (239 atoms): 743 to 2,150 s each on 16 vCPUs (AMD EPYC, Intel Xeon).", "r²SCAN relaxation of the stack in our DFT code, 10 runs (239 atoms): 76 to 174 s each on 16 vCPUs (AMD EPYC, Intel Xeon)."]}